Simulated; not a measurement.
{"material": "amorphous Sn₆₅Zn₃₅ oxide", "family": "amorphous oxide semiconductors", "design": {"base": "Zn", "second": "Sn", "second_percent": 65, "third": null, "third_percent": 0, "fourth": null, "fourth_percent": 0}, "nominal_atomic_percent": {"O": 62.26, "Sn": 24.53, "Zn": 13.21}, "method": "One cell of this glass, which learned potentials quenched from the melt and DFT then relaxed. One cell's values scatter about the glass's. Springs kept the hot anions from pairing. So fast a quench leaves more disorder than a real glass has, and the composition may really crystallise or unmix. VASP then calculated the cells in r²SCAN+rVV10 at one k-point, without spin. A cell counts as relaxed if no force is over 0.15 eV/Å. A learned potential proposes how the ions follow a strain or a field, and directions in which it slides are pinned. That can leave one cell's modulus a fifth too high. The moduli are Voigt's averages, an upper bound. Neighbours are counted within 1.32 times the cation's usual distance to its three nearest anions, and their means are over the cations. The mean bond length averages each kind of bond's median. The formation energy is from the elements' crystals and molecules, whose runs had their own cutoff and k-meshes, with no correction. The electrons' responses are plain r²SCAN's. The spectrum is of independent electrons on a finer mesh, with the empty bands raised by HSE06's shift. Tauc's line is fitted where α is 30,000 to 200,000 per cm, and no gap is given where it ends well below the cells' lowest transitions. The index is at 633 nm, from ε∞ in a finite field, with that spectrum's dispersion.", "check_against_measurements": {"summary": "Against measurements on dense films and bulk glasses of oxides and oxynitrides, this method's mean error, and its root-mean-square error in a change, were: density 1% low and 5% (45 cases); Young's modulus 18% low and 21% (29 cases); index 1% high and 3% (34 cases); dielectric constant κ 3% low and 37% (76 cases); Tauc gap 13% low and 23% (31 cases, and 1 with no value). Over amorphous materials of all sorts, they were 1% high and 2% for 50 bond lengths, and 1% high and 13% for 53 coordination numbers. No formation energy or thermal conductivity was compared.", "properties": {"density": {"bar": "met", "least_change_taken_as_resolved": "12%"}, "Young's modulus": {"bar": "missed, with an error in a change of 21% (23% among films), against a bar of 11% and 64% for predicting no change", "least_change_taken_as_resolved": "26%"}, "refractive index": {"bar": "missed, with an error in a change of 4.1% among films, against a bar of 3.5% and 19% for predicting no change", "least_change_taken_as_resolved": "7%"}, "dielectric constant κ": {"bar": "missed, with an error in a change of 37% (45% among films), against a bar of 15% and 90% for predicting no change", "least_change_taken_as_resolved": "57%"}, "mean bond length": {"bar": "missed, with an error in a change of 2.7% among films, against a bar of 2% and 22% for predicting no change", "least_change_taken_as_resolved": "4%"}, "mean coordination number": {"bar": "missed, with an error in a change of 13% (15% among films), against a bar of 10% and 69% for predicting no change", "least_change_taken_as_resolved": "17%"}}}, "atoms_in_the_cell": {"O": 61, "Sn": 24, "Zn": 13}, "density_g_per_cm3": 6.321, "youngs_modulus_gpa": 100.463, "mean_coordination": 5.297, "mean_bond_length_angstrom": 2.042, "formation_energy_ev_per_atom": -1.692, "bulk_modulus_gpa": 106.702, "shear_modulus_gpa": 37.4, "failures": [], "structure_from_the_learned_potential": {"cubic_cell_side_angstrom": 10.735, "positions_angstrom": {"O": [[10.118, 6.744, 8.011], [4.633, 6.267, 9.21], [3.626, 6.095, 0.973], [8.673, 9.254, 6.998], [0.026, 9.392, 4.937], [7.835, 0.683, 8.913], [0.642, 8.608, 10.273], [5.933, 8.778, 7.895], [2.654, 1.24, 9.399], [2.796, 3.441, 2.872], [9.375, 4.992, 2.601], [6.519, 7.848, 10.631], [2.308, 0.62, 3.856], [3.825, 3.579, 0.28], [3.381, 7.129, 6.582], [8.692, 8.82, 9.612], [1.085, 5.243, 0.126], [5.621, 3.186, 2.943], [1.825, 10.056, 1.398], [3.994, 2.251, 5.285], [6.315, 5.489, 1.966], [9.602, 4.458, 5.789], [2.535, 4.517, 5.65], [2.984, 4.147, 8.221], [1.314, 2.107, 6.318], [7.286, 6.315, 7.491], [8.238, 3.376, 7.791], [9.876, 0.482, 10.623], [8.733, 3.081, 1.094], [6.12, 0.398, 6.198], [5.219, 0.022, 9.359], [7.36, 8.007, 2.76], [0.786, 2.567, 0.845], [5.22, 0.025, 3.484], [6.004, 7.769, 5.404], [1.302, 5.905, 3.415], [1.904, 6.536, 8.793], [0.289, 4.069, 8.238], [3.001, 10.13, 6.83], [8.952, 1.46, 6.104], [7.989, 10.205, 4.297], [10.668, 1.237, 8.3], [0.704, 9.338, 7.654], [0.046, 2.571, 3.959], [9.837, 8.103, 1.849], [2.838, 8.632, 4.027], [3.851, 0.869, 1.1], [7.256, 10.463, 0.765], [6.501, 2.954, 5.83], [9.231, 7.205, 4.842], [3.424, 8.731, 9.664], [9.054, 6.139, 10.528], [5.397, 5.117, 6.431], [9.912, 10.633, 2.662], [6.367, 2.45, 0.068], [4.657, 8.812, 1.733], [0.888, 6.652, 5.861], [7.361, 5.131, 4.367], [7.733, 2.067, 3.509], [4.331, 5.954, 3.703], [5.232, 2.438, 8.136]], "Sn": [[7.11, 1.735, 7.368], [4.238, 3.568, 6.758], [10.298, 5.574, 4.263], [10.246, 8.168, 6.54], [6.233, 6.682, 3.769], [2.032, 2.532, 4.501], [5.31, 6.95, 7.294], [2.977, 5.143, 9.988], [4.576, 7.633, 0.078], [3.412, 10.121, 2.67], [4.635, 1.821, 10.096], [4.346, 4.543, 2.156], [0.134, 6.754, 9.936], [10.193, 2.757, 7.021], [2.686, 6.719, 4.645], [7.576, 3.91, 2.552], [7.546, 4.7, 6.347], [9.269, 8.841, 3.608], [5.802, 1.688, 4.379], [9.383, 1.124, 4.156], [10.643, 9.74, 0.978], [1.467, 5.287, 7.26], [8.077, 1.458, 0.169], [6.87, 9.6, 9.622]], "Zn": [[9.72, 10.2, 8.55], [10.528, 4.136, 1.217], [8.117, 7.245, 1.034], [2.427, 8.439, 7.993], [4.735, 10.348, 7.466], [7.103, 9.358, 5.923], [2.789, 10.321, 10.443], [0.647, 1.919, 9.895], [8.309, 7.011, 8.882], [1.746, 0.634, 7.629], [1.904, 9.924, 5.209], [2.454, 2.132, 1.451], [6.414, 9.742, 2.322]]}}, "structure_relaxed_by_dft": {"cubic_cell_side_angstrom": 10.709, "positions_angstrom": {"O": [[10.094, 6.712, 7.987], [4.632, 6.241, 9.188], [3.613, 6.086, 0.974], [8.641, 9.24, 6.993], [0.007, 9.383, 4.919], [7.822, 0.677, 8.897], [0.664, 8.595, 10.24], [5.926, 8.756, 7.872], [2.65, 1.25, 9.375], [2.777, 3.443, 2.861], [9.334, 4.999, 2.585], [6.521, 7.806, 10.594], [2.295, 0.623, 3.846], [3.823, 3.573, 0.274], [3.374, 7.113, 6.561], [8.692, 8.777, 9.609], [1.098, 5.246, 0.129], [5.597, 3.168, 2.925], [1.823, 10.038, 1.399], [3.982, 2.254, 5.267], [6.292, 5.473, 1.936], [9.584, 4.45, 5.779], [2.508, 4.521, 5.623], [2.955, 4.131, 8.202], [1.325, 2.123, 6.314], [7.275, 6.303, 7.457], [8.218, 3.368, 7.783], [9.866, 0.479, 10.597], [8.713, 3.081, 1.08], [6.101, 0.397, 6.186], [5.214, 0.018, 9.346], [7.358, 7.975, 2.749], [0.779, 2.585, 0.847], [5.2, 0.021, 3.486], [5.973, 7.749, 5.38], [1.293, 5.914, 3.375], [1.903, 6.527, 8.76], [0.273, 4.053, 8.242], [2.997, 10.116, 6.807], [8.93, 1.443, 6.091], [7.945, 10.175, 4.272], [10.637, 1.24, 8.281], [0.704, 9.314, 7.626], [0.034, 2.579, 3.963], [9.847, 8.062, 1.854], [2.813, 8.611, 4.011], [3.854, 0.863, 1.102], [7.248, 10.426, 0.771], [6.502, 2.944, 5.811], [9.198, 7.182, 4.836], [3.427, 8.703, 9.64], [9.054, 6.09, 10.517], [5.376, 5.092, 6.418], [9.872, 10.607, 2.642], [6.362, 2.444, 0.083], [4.664, 8.769, 1.751], [0.88, 6.648, 5.843], [7.334, 5.117, 4.349], [7.719, 2.068, 3.497], [4.312, 5.936, 3.689], [5.22, 2.438, 8.123]], "Sn": [[7.093, 1.726, 7.355], [4.207, 3.557, 6.749], [10.275, 5.558, 4.239], [10.206, 8.148, 6.524], [6.208, 6.665, 3.744], [2.023, 2.536, 4.486], [5.294, 6.93, 7.274], [2.974, 5.137, 9.959], [4.579, 7.61, 0.088], [3.407, 10.091, 2.665], [4.63, 1.819, 10.081], [4.327, 4.528, 2.144], [0.141, 6.747, 9.91], [10.165, 2.748, 7.004], [2.671, 6.701, 4.632], [7.551, 3.9, 2.532], [7.531, 4.684, 6.327], [9.235, 8.81, 3.596], [5.784, 1.685, 4.37], [9.359, 1.115, 4.145], [10.623, 9.71, 0.977], [1.434, 5.275, 7.244], [8.07, 1.445, 0.175], [6.869, 9.565, 9.597]], "Zn": [[9.714, 10.175, 8.55], [10.485, 4.159, 1.183], [8.111, 7.212, 1.037], [2.429, 8.419, 7.965], [4.721, 10.328, 7.459], [7.065, 9.329, 5.916], [2.783, 10.292, 10.412], [0.663, 1.946, 9.861], [8.277, 6.958, 8.883], [1.748, 0.643, 7.617], [1.887, 9.908, 5.203], [2.438, 2.116, 1.45], [6.42, 9.729, 2.346]]}}, "run_times": ["melt and quench on the learned potential PET-MAD-S 1.6 (with VASP's single points, to correct its pressure), 6 runs (98 to 101 atoms): 1,892 to 4,154 s each on 16 vCPUs (AMD EPYC, Intel Xeon).", "r²SCAN+rVV10 relaxation in VASP, 6 runs (98 to 101 atoms): 1,034 to 3,694 s each on 16 vCPUs (AMD EPYC).", "r²SCAN response to a field in VASP, 4 runs (98 to 101 atoms): 2,164 to 3,597 s each on 16 vCPUs (AMD EPYC, Intel Xeon).", "r²SCAN+rVV10 force constants in VASP, 4 runs (98 to 101 atoms): 1,792 to 2,992 s each on 16 vCPUs (AMD EPYC, Intel Xeon).", "r²SCAN+rVV10 elastic constants in VASP, 6 runs (98 to 101 atoms): 2,199 to 4,048 s each on 16 vCPUs (AMD EPYC).", "HSE06 levels in VASP, 4 runs (98 to 101 atoms): 338 to 511 s each on 16 vCPUs (AMD EPYC).", "r²SCAN optical spectrum in VASP, 4 runs (98 to 101 atoms): 1,434 to 2,097 s each on 16 vCPUs (AMD EPYC)."]}